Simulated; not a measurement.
{"formula": "Sb3SeBr4Cl3", "space_group": "P3m1", "property": "band gap", "method": {"name": "HSE06, without phonons or spin–orbit coupling, but for the values that name the coupling", "program": "dft", "known_error": "In our tests on 31 oxides and halides of Zn, Cd, Ga, In, Ge, Sn or Sb, HSE06's gap was nearly always narrower than the measured one, by 0.55 eV on average."}, "notes": ["The change that spin–orbit coupling makes to the gap is from HSE06 made self-consistent with it."], "values": {"band_gap_eV": 2.47, "gap_type": "indirect", "valence_top_at": "K", "conduction_bottom_at": "A", "least_direct_gap_eV": 2.78, "least_direct_gap_at": "A", "band_gap_with_spin_orbit_eV": 2.31, "least_direct_gap_with_spin_orbit_eV": 2.63}, "structure": {"cell": {"a": 7.948, "c": 6.275}, "sites": [["Sb", "3d", 0.1617, 0.8383, 0], ["Se", "1a", 0, 0, 0.2565], ["Br", "1b", "1/3", "2/3", 0.7028], ["Br", "3d", 0.5049, 0.4951, 0.2492], ["Cl", "3d", 0.8428, 0.1572, 0.7562]], "relaxed_in": "r²SCAN+rVV10", "starting_structure": "a calculated one from the Open Quantum Materials Database"}, "ground_state": {"method": "r²SCAN+rVV10", "program": "dft", "energy_above_hull_meV_per_atom": 58, "band_gap_eV": 2.04, "band_gap_with_spin_orbit_eV": 1.9, "magnetic_order": "none"}, "run_times": {"this_property": ["HSE06 single point with band energies, 2 runs (11 atoms): 14 s (18 k-points, bands at 1 k-point) and 57 s (36 k-points, bands at 3 k-points) on 16 vCPUs (Intel Xeon).", "HSE06+SOC single point with band energies (11 atoms, 18 k-points, bands at 1 k-point): 74 s on 16 vCPUs (AMD EPYC).", "Together these used 39 vCPU-minutes."]}}